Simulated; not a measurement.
{"series": "Guests making the same hops into vacancies of amorphous W₂C, in which only the guest changes", "guest": "Zr", "host": "amorphous W₂C", "what": "One Zr atom on a site of W, hopping into a vacancy of that site's element beside it. A real glass needn't diffuse by vacancies, which can close up, above all when it's warm.", "method": "Plane-wave PAW DFT in our DFT code, in neutral cells at the host's own lattice, with a Gaussian smearing of 0.1 eV and no vibrational terms. r²SCAN relaxed the atoms to about 0.025 eV/Å, and ran climbing-image elastic bands to 0.06, at the one k-point (¼, ¼, ¼) and without the program's default test that a top has only one unstable direction. Its energies are single points with a search for lower electronic states, on a shifted 2×2×2 mesh, with a smooth cutoff centred on 510 eV, and are extrapolated to no smearing. PBEsol and RPBE have the same structures, scaled to the host's volume in that functional, with no relaxation or search of their own, so a very low barrier can come out negative. They start from r²SCAN's state, or for a foreign guest from V to Ni afresh, with a moment on it.", "search": "The learned potential PET-MAD-S 1.6 tried 24 random vacancies, each with up to three of its nearest like atoms. 24 stayed open at both ends of a hop with a barrier, and each took its easiest such hop. r²SCAN ran 12 of them for the host's own atom, and these are among those that it confirmed. So they aren't a fair sample of all its sites, and probably favour that atom over a guest. A guest starts from that atom's band. The potential also relaxed three bowed paths for it, and r²SCAN ran the lowest that went another way, if that was about as low. Other neighbours' hops, and the vacancy's way back round the guest, weren't tried.", "definitions": "The substitution energy is that of exchanging a host atom for the guest, with both elements as reservoirs. It and the binding count from any lower state to which the host relaxed once its atom was put back (host_settled_by_eV). A vacancy's formation energy is against its own element too. The binding is positive where the guest makes the vacancy cheaper to form. The barrier is the path's top over its start. The activation over the host's own atom is the guest's barrier, less that atom's on the same hop and less the binding. An element's reference is its crystal, relaxed in each functional: hexagonal close-packed Zr; body-centred cubic W. A rate is (kT/h) exp(−barrier/kT), with that prefactor assumed, for a guest that is already at the start. It ignores the hop back, and so is no rate of diffusion. Neighbours lie within 0.45 Å of the sum of the two covalent radii. Charges and volumes are Bader's, and are null where the program warned of unstable basins at or beside the guest, and for Be, whose charges proved erratic. Moments are Hirshfeld's, and in a host that is otherwise no magnet a small one on the cell alone may be an artefact. atoms_near lists those within 3.6 Å of the guest, by their x, y and z from it in Å. band is at the one k-point, and gives each image's distance of the guest from its start in Å, and its energy in eV. Of the other bands, an unfinished one was usually stopped as too high, so its top is no saddle, and one to no well ends under 0.05 eV below its top. band's_warnings are the program's own codes. estimated_change_at_a_relaxed_volume_eV comes from the pressures and the bulk modulus, and isn't included in any value.", "lab_check": "This sort of host hasn't been checked. In metallic glasses, changes between guests in the main method's mean activation over the host's own atom missed those in measured activation energies of diffusion by 105% of their size.", "known_errors": "Sites differ, and one guest's barriers in one host scatter by a median 60% of their mean. A missed path leaves a barrier too high. Twice as many bowed paths from another seed moved 48 barriers by a mean of 0.000 eV (0.0% of their mean size). Going from the one k-point to the mesh moved 1309 barriers of voids and vacancies by a mean of 0.05 eV (5% of their mean size), and a 3×3×3 mesh then moved 16 voids' barriers by a mean of 0.02 eV (1% of their mean size). VASP's r²SCAN, on the same structures, differed from 23 barriers by a mean of 0.005 eV (0.5% of their mean size). The test of a top's order left 13 voids' barriers unchanged, 12 of them in metallic glasses. Three more, in trial cells of nitrides, gave no comparison, as the repeat found a lower start. No larger cell was tried.", "the_host": {"cells": "3 periodic cells with no surface, chosen from four or five for a low energy and no strong Bragg peak, though so small a cell can be partly ordered or demixed. Learned potentials quenched them from the melt (NEP89, under 1 GPa, at about 200 and 800 K/ps). The learned PET-MAD-S 1.6 annealed each briefly and kept whichever of 510 or more local disturbances, swaps of unlike atoms among them, lowered it, and r²SCAN relaxed it to about zero stress. Such a glass can still settle further, and a deposited film can be more porous, less pure or crystalline.", "atoms_in_a_cell": {"C": 36, "W": 72}, "in_r²SCAN_without_spin": {"density_g_cm3": 16.52, "one_cell's_rough_bulk_modulus_GPa": 310, "states_at_the_Fermi_level_per_eV_and_atom": 0.44, "mean_Bader_charges_e": {"C": -1.6, "W": 0.8}}}, "over_the_hops": {"on_W_sites": {"substitution_energy_eV": {"count": 4, "mean": {"r²SCAN": -1.25, "PBEsol": -1.13, "RPBE": -1.09}, "r²SCAN's_range": [-2.07, -0.66], "r²SCAN's_standard_error": 0.31, "methods'_agreement_beyond_0.05_eV": {"on_each_member's_sign": {"agree": 4, "disagree": 0}, "on_each_pair's_order": {"agree": 6, "disagree": 0}}}, "binding_to_the_vacancy_eV": {"count": 3, "mean": {"r²SCAN": 0.26, "PBEsol": 0.25, "RPBE": 0.24}, "r²SCAN's_range": [0.03, 0.44], "r²SCAN's_standard_error": 0.12, "methods'_agreement_beyond_0.05_eV": {"on_each_member's_sign": {"agree": 2, "disagree": 0, "too_close_to_tell": 1}, "on_each_pair's_order": {"agree": 3, "disagree": 0}}}, "barrier_eV": {"count": 3, "mean": {"r²SCAN": 0.39, "PBEsol": 0.41, "RPBE": 0.4}, "r²SCAN's_range": [0.33, 0.47], "r²SCAN's_standard_error": 0.04, "methods'_agreement_beyond_0.05_eV": {"on_each_member's_sign": {"agree": 3, "disagree": 0}, "on_each_pair's_order": {"agree": 2, "disagree": 0, "too_close_to_tell": 1}}}, "activation_over_the_host's_own_atom_eV": {"count": 3, "mean": {"r²SCAN": -0.87, "PBEsol": -0.77, "RPBE": -0.8}, "r²SCAN's_range": [-1.02, -0.63], "r²SCAN's_standard_error": 0.12, "methods'_agreement_beyond_0.05_eV": {"on_each_member's_sign": {"agree": 3, "disagree": 0}, "on_each_pair's_order": {"agree": 2, "disagree": 0, "too_close_to_tell": 1}}}}}, "hops": [{"hop": 1, "cell": 2, "between_sites_of": "W", "barrier_eV": {"r²SCAN": 0.33, "PBEsol": 0.34, "RPBE": 0.37}, "end_over_start_eV": {"r²SCAN": -0.6, "PBEsol": -0.61, "RPBE": -0.54}, "substitution_energy_eV": {"r²SCAN": -2.07, "PBEsol": -1.89, "RPBE": -1.89}, "binding_to_the_vacancy_eV": {"r²SCAN": 0.03, "PBEsol": 0.03, "RPBE": 0.03}, "activation_over_the_host's_own_atom_eV": {"r²SCAN": -1.02, "PBEsol": -0.93, "RPBE": -0.92}, "barrier_of_the_host's_own_atom_eV": {"r²SCAN": 1.32, "PBEsol": 1.24, "RPBE": 1.26}, "vacancy's_formation_energy_with_no_guest_eV": {"r²SCAN": 1.78, "PBEsol": 2.27, "RPBE": 1.76}, "log10_of_the_hop's_rate_per_s": {"100 °C": {"r²SCAN": 8.4, "PBEsol": 8.3, "RPBE": 7.9, "spread": 0.5}, "400 °C": {"r²SCAN": 10.7, "PBEsol": 10.6, "RPBE": 10.4, "spread": 0.3}}, "in_r²SCAN": {"with_no_vacancy": {"distance_from_the_site_Å": 0.3, "neighbours": {"C": {"count": 4, "shortest_Å": 2.32, "mean_Å": 2.39}, "W": {"count": 13, "shortest_Å": 2.88, "mean_Å": 3.18}}, "charge_e": 1.69, "volume_Å³": 12.6, "moment_μB": 0.0}, "at_the_start": {"neighbours": {"C": {"count": 4, "shortest_Å": 2.21, "mean_Å": 2.33}, "W": {"count": 13, "shortest_Å": 2.95, "mean_Å": 3.26}}, "charge_e": 1.8, "volume_Å³": 13.0, "moment_μB": 0.0, "atoms_near": "C -0.95 -1.87 0.72; C -0.93 2.07 -0.27; C 2.03 -1.15 -0.42; C 0.08 -0.14 -2.44; W 1.02 2.77 0.01; W 2.04 0.86 -1.96; W 0.96 -2.67 0.84; W -0.56 1.78 -2.38; W -2.79 1.18 -0.72; W -2.88 -1.20 0.46; W 1.22 -1.87 -2.24; W 3.24 0.53 0.43; W -2.15 -0.84 -2.42; W -1.18 -1.86 2.71; C 2.59 -0.02 2.45; W -1.21 -3.26 -0.84; W 1.81 1.87 2.47"}, "at_the_top": {"neighbours": {"C": {"count": 4, "shortest_Å": 2.26, "mean_Å": 2.52}, "W": {"count": 11, "shortest_Å": 2.85, "mean_Å": 3.23}}, "charge_e": 1.79, "volume_Å³": 13.7, "moment_μB": 0.0, "atoms_near": "C -0.78 1.78 -1.16; C -0.79 -2.11 -0.26; C 0.04 1.14 2.39; W 1.31 2.35 -0.94; C 2.10 -1.45 -1.38; W 0.94 -0.87 2.74; W 2.10 1.49 1.62; W -1.05 -2.30 1.79; W 1.08 -2.93 -0.11; C 2.74 -0.44 1.54; W -2.73 -1.57 -0.46; W -2.63 0.83 -1.68; W 3.39 0.08 -0.48; W -0.39 1.34 -3.21; W 2.06 0.34 -2.81; W -0.02 3.27 1.40"}, "moving_most_across_the_top": "the guest", "at_the_end": {"neighbours": {"C": {"count": 4, "shortest_Å": 2.25, "mean_Å": 2.41}, "W": {"count": 12, "shortest_Å": 2.99, "mean_Å": 3.17}}, "charge_e": 1.74, "volume_Å³": 13.1, "moment_μB": 0.0}, "jump_Å": 2.29, "neighbours_left_behind": 9, "other_atoms_that_moved_over_1_Å": [], "band": [[0.0, 0.0], [0.2, 0.09], [0.5, 0.17], [0.8, 0.32], [1.0, 0.38], [1.1, 0.37], [1.4, 0.2], [1.7, -0.01], [1.9, -0.21], [2.1, -0.51], [2.3, -0.64]], "moved_with_spin": false, "rise_in_the_cell's_pressure_from_start_to_top_GPa": -0.69, "estimated_change_at_a_relaxed_volume_eV": {"barrier": 0.0}}}, {"hop": 2, "cell": 2, "between_sites_of": "W", "barrier_eV": {"r²SCAN": 0.36, "PBEsol": 0.36, "RPBE": 0.37}, "end_over_start_eV": {"r²SCAN": 0.17, "PBEsol": 0.18, "RPBE": 0.19}, "substitution_energy_eV": {"r²SCAN": -0.66, "PBEsol": -0.57, "RPBE": -0.56}, "binding_to_the_vacancy_eV": {"r²SCAN": 0.3, "PBEsol": 0.29, "RPBE": 0.31}, "activation_over_the_host's_own_atom_eV": {"r²SCAN": -0.96, "PBEsol": -0.88, "RPBE": -0.9}, "barrier_of_the_host's_own_atom_eV": {"r²SCAN": 1.02, "PBEsol": 0.95, "RPBE": 0.97}, "vacancy's_formation_energy_with_no_guest_eV": {"r²SCAN": -0.14, "PBEsol": 0.26, "RPBE": -0.09}, "log10_of_the_hop's_rate_per_s": {"100 °C": {"r²SCAN": 8.0, "PBEsol": 8.1, "RPBE": 7.9, "spread": 0.2}, "400 °C": {"r²SCAN": 10.4, "PBEsol": 10.5, "RPBE": 10.4, "spread": 0.1}}, "in_r²SCAN": {"with_no_vacancy": {"distance_from_the_site_Å": 0.0, "neighbours": {"C": {"count": 4, "shortest_Å": 2.34, "mean_Å": 2.43}, "W": {"count": 10, "shortest_Å": 2.61, "mean_Å": 2.87}}, "charge_e": 1.39, "volume_Å³": 11.6, "moment_μB": 0.0}, "at_the_start": {"neighbours": {"C": {"count": 4, "shortest_Å": 2.32, "mean_Å": 2.36}, "W": {"count": 10, "shortest_Å": 2.66, "mean_Å": 3.06}}, "charge_e": 1.62, "volume_Å³": 12.2, "moment_μB": 0.0, "atoms_near": "C 2.18 0.72 0.32; C -0.40 -1.62 1.67; C 0.73 -0.68 -2.16; C -2.20 -0.71 -0.56; W 1.18 -0.05 2.38; W 1.79 1.13 -1.82; W -1.21 0.10 -2.55; W -1.15 -2.68 -0.10; W -2.37 -0.75 1.66; W -2.71 1.29 -0.33; W -0.52 2.95 -0.96; W -1.12 2.18 1.99; W 1.74 2.80 0.72"}, "at_the_top": {"neighbours": {"C": {"count": 4, "shortest_Å": 2.13, "mean_Å": 2.41}, "W": {"count": 11, "shortest_Å": 2.76, "mean_Å": 3.16}}, "charge_e": 1.74, "volume_Å³": 12.6, "moment_μB": 0.0, "atoms_near": "C 0.08 0.40 -2.09; C 1.39 1.75 0.58; C -0.91 -0.65 2.04; W -1.62 -2.21 0.36; W 0.33 1.16 2.53; C -2.81 0.47 -0.33; W 1.09 2.20 -1.58; W 0.68 -2.17 2.01; W -1.86 1.15 -2.21; W 1.98 -0.68 -2.32; W -0.77 -1.60 -2.59; W -2.71 0.28 1.76; W 1.20 -2.93 -1.07"}, "moving_most_across_the_top": "the guest", "at_the_end": {"neighbours": {"C": {"count": 3, "shortest_Å": 2.18, "mean_Å": 2.26}, "W": {"count": 11, "shortest_Å": 2.83, "mean_Å": 3.11}}, "charge_e": 1.67, "volume_Å³": 12.5, "moment_μB": 0.0}, "jump_Å": 1.69, "neighbours_left_behind": 5, "other_atoms_that_moved_over_1_Å": [], "band": [[0.0, 0.0], [0.1, 0.04], [0.3, 0.07], [0.5, 0.11], [0.7, 0.16], [1.1, 0.31], [1.2, 0.36], [1.6, 0.25], [1.7, 0.21]], "moved_with_spin": false, "rise_in_the_cell's_pressure_from_start_to_top_GPa": -0.27, "estimated_change_at_a_relaxed_volume_eV": {"barrier": 0.0}}}, {"hop": 3, "cell": 3, "between_sites_of": "W", "no_barrier": "From both sites the guest relaxed to within 1 Å of one place, so it makes no hop between them.", "no_binding": "The guest's places with and without the vacancy are 1.6 Å apart, so the difference between two sites might count as binding.", "doubts": ["At the start, the guest lies over 1 Å from its place in the hop of the host's own atom."], "substitution_energy_eV": {"r²SCAN": -0.92, "PBEsol": -0.87, "RPBE": -0.79}, "barrier_of_the_host's_own_atom_eV": {"r²SCAN": 0.36, "PBEsol": 0.34, "RPBE": 0.36}, "vacancy's_formation_energy_with_no_guest_eV": {"r²SCAN": 1.84, "PBEsol": 2.07, "RPBE": 1.82}, "in_r²SCAN": {"with_no_vacancy": {"distance_from_the_site_Å": 0.3, "neighbours": {"C": {"count": 2, "shortest_Å": 2.29, "mean_Å": 2.29}, "W": {"count": 12, "shortest_Å": 2.59, "mean_Å": 3.14}}, "charge_e": 1.49, "volume_Å³": 13.1, "moment_μB": 0.0}, "at_the_start": {"neighbours": {"C": {"count": 2, "shortest_Å": 2.32, "mean_Å": 2.38}, "W": {"count": 13, "shortest_Å": 3.06, "mean_Å": 3.29}}, "charge_e": 1.7, "volume_Å³": 14.5, "moment_μB": 0.0, "atoms_near": "C -1.71 1.49 0.48; C 2.07 0.48 1.19; C 0.04 -1.21 -2.70; W 2.92 0.56 -0.73; W -2.05 0.44 2.25; W 2.26 -1.59 1.40; W 1.27 2.30 -1.70; W -3.16 0.15 -0.44; W -1.58 2.49 -1.35; W -1.25 0.48 -2.96; W -2.17 -2.28 0.91; W -0.24 -1.49 2.91; C 1.67 -2.94 -0.19; W -0.54 3.14 1.26; W 2.06 2.56 1.08; C -2.86 -1.88 -1.01; W -1.18 -2.72 -2.02"}}}, {"hop": 4, "cell": 3, "between_sites_of": "W", "barrier_eV": {"r²SCAN": 0.47, "PBEsol": 0.53, "RPBE": 0.46}, "end_over_start_eV": {"r²SCAN": 0.33, "PBEsol": 0.4, "RPBE": 0.3}, "substitution_energy_eV": {"r²SCAN": -1.33, "PBEsol": -1.17, "RPBE": -1.13}, "binding_to_the_vacancy_eV": {"r²SCAN": 0.44, "PBEsol": 0.43, "RPBE": 0.37}, "activation_over_the_host's_own_atom_eV": {"r²SCAN": -0.63, "PBEsol": -0.5, "RPBE": -0.57}, "barrier_of_the_host's_own_atom_eV": {"r²SCAN": 0.66, "PBEsol": 0.6, "RPBE": 0.65}, "vacancy's_formation_energy_with_no_guest_eV": {"r²SCAN": 0.94, "PBEsol": 1.28, "RPBE": 0.91}, "log10_of_the_hop's_rate_per_s": {"100 °C": {"r²SCAN": 6.5, "PBEsol": 5.7, "RPBE": 6.7, "spread": 1.0}, "400 °C": {"r²SCAN": 9.6, "PBEsol": 9.2, "RPBE": 9.7, "spread": 0.5}}, "in_r²SCAN": {"with_no_vacancy": {"distance_from_the_site_Å": 0.1, "neighbours": {"C": {"count": 3, "shortest_Å": 2.24, "mean_Å": 2.28}, "W": {"count": 13, "shortest_Å": 2.74, "mean_Å": 3.08}}, "charge_e": 1.61, "volume_Å³": 11.8, "moment_μB": 0.0}, "at_the_start": {"neighbours": {"C": {"count": 3, "shortest_Å": 2.2, "mean_Å": 2.29}, "W": {"count": 12, "shortest_Å": 2.73, "mean_Å": 3.16}}, "charge_e": 1.69, "volume_Å³": 12.5, "moment_μB": 0.0, "atoms_near": "C -1.15 -0.99 1.60; C 0.65 1.96 -0.99; C 2.30 -0.51 0.36; W -0.87 -2.58 0.02; W 0.15 2.72 0.96; C -2.61 0.85 -1.11; W -1.85 -0.74 -2.21; W 0.94 0.75 -2.74; W 2.58 1.62 -0.08; W -0.59 0.54 3.02; W 2.09 0.12 2.32; W 1.78 -2.50 0.74; W -1.26 2.25 -1.96; W 0.19 -2.08 2.77; W 2.88 -1.23 -1.51"}, "at_the_top": {"neighbours": {"C": {"count": 3, "shortest_Å": 2.16, "mean_Å": 2.25}, "W": {"count": 11, "shortest_Å": 2.74, "mean_Å": 3.22}}, "charge_e": 1.68, "volume_Å³": 13.2, "moment_μB": 0.0, "atoms_near": "C -0.10 -1.49 1.57; C -1.83 0.41 -1.31; C 1.41 1.47 -1.07; W 1.14 2.31 0.93; W 0.04 -2.89 -0.12; W -0.49 1.85 -2.18; W -1.09 -1.20 -2.46; W 0.34 0.05 3.05; W -2.97 -1.13 -0.45; W 1.78 0.27 -2.77; C 3.14 -1.02 0.28; W -1.73 2.14 2.06; W 3.36 1.06 -0.20; C 0.25 2.18 2.82; C -2.08 -2.93 0.15"}, "moving_most_across_the_top": "the guest", "at_the_end": {"neighbours": {"C": {"count": 3, "shortest_Å": 2.17, "mean_Å": 2.31}, "W": {"count": 11, "shortest_Å": 2.77, "mean_Å": 3.19}}, "charge_e": 1.64, "volume_Å³": 13.2, "moment_μB": 0.0}, "jump_Å": 1.71, "neighbours_left_behind": 7, "other_atoms_that_moved_over_1_Å": [], "band": [[0.0, 0.0], [0.2, 0.04], [0.5, 0.2], [0.8, 0.41], [1.0, 0.44], [1.3, 0.37], [1.7, 0.25]], "moved_with_spin": false, "rise_in_the_cell's_pressure_from_start_to_top_GPa": 0.35, "estimated_change_at_a_relaxed_volume_eV": {"barrier": 0.0}}}], "run_times": ["r²SCAN relaxations and elastic bands in our DFT code, for a hop into a vacancy, 4 runs (107 atoms): 27 to 54 s each on one H200.", "searches for lower electronic states, and single points in r²SCAN, PBEsol and RPBE, in our DFT code, 7 runs (107 to 108 atoms): 27 to 97 s each on one H200.", "a search for paths on the learned potential PET-MAD-S 1.6, 4 runs (107 atoms): 45 to 578 s each on 4 vCPUs (AMD EPYC).", "r²SCAN relaxations and elastic bands in our DFT code, for a hop into a vacancy, 4 runs (107 atoms): 16 to 28 s each on one H100.", "searches for lower electronic states, and single points in r²SCAN, PBEsol and RPBE, in our DFT code, 8 runs (107 to 108 atoms): 32 to 82 s each on one H100.", "r²SCAN relaxations in our DFT code, of a guest on the host's site, 4 runs (108 atoms): 98 to 363 s each on 8 vCPUs (AMD EPYC, Intel Xeon).", "r²SCAN relaxation of an element's crystal in our DFT code, 2 runs (1 to 2 atoms): 9 to 12 s each on 8 vCPUs (AMD EPYC).", "PBEsol relaxation of an element's crystal in our DFT code, 2 runs (1 to 2 atoms): 7 to 8 s each on 8 vCPUs (AMD EPYC).", "RPBE relaxation of an element's crystal in our DFT code, 2 runs (1 to 2 atoms): 8 to 9 s each on 8 vCPUs (AMD EPYC)."]}